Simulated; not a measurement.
{"material": "amorphous Si₄O₅N₂", "defect": "Hf in place of Si", "method": "These results are calculated by density functional theory, in the hybrid HSE06 unless a key names another functional. The film is modelled by 6 periodic cells, with no surface, which were chosen from 32 for a low energy, a wide gap and few dangling bonds. First learned NEP potentials quenched them from the melt at about 4 K/ps and a chosen density, with springs against gas molecules, and the learned PET-MAD-S 1.6 annealed those. r²SCAN then aged each by keeping whichever of over 100 local disturbances lowered it, and r²SCAN+rVV10 relaxed it to zero stress. Plain r²SCAN then relaxed its atoms once more. Each site is a random Si atom of a cell. The film only relaxes about the defect, and isn't melted or annealed with it, so an impurity that was there during growth may be bonded otherwise. Our plane-wave PAW DFT code relaxed each charge at fixed volume and spin, first in r²SCAN (500 eV) from distorted starts and from the neighbouring charges' structures, and then in HSE06 (450 eV) from the best of those, at the k-point (¼, ¼, ¼), with Γ too for the band edges. Spin–orbit coupling and zero-point motion are left out. Charged cells have Kumagai and Oba's correction, and vertical levels that of Gake et al., both in our own code, with the film's dielectric constants from perturbation theory in r²SCAN, at Γ in one to three of its cells.", "known_error": "In our tests, mostly on vacancies, H and main-group guests in oxides and nitrides, a site's thermodynamic level in HSE06 moved by 0.05 eV in VASP at the same structures (root mean square), by 0.2 in a cell four times as large, and by 0.2 with 60% more starts, which moved a mean of six sites by 0.1. Most hardly moved, and a few by 1 eV or more. Those starts moved HSE06's vertical levels by 0.4 eV, and formation energies in both HSE06 and r²SCAN by 0.2, apart from two sites in Si₃N₄. Where we compared them, HSE06's gaps of such cells lay from about 1.5 eV under measured ones (SiO₂ and AlN) to about 1 over (Nb₂O₅), so whether a level near an edge is in a real film's gap isn't settled.", "check_against_measurements": "We found no measured level of an identified defect in an amorphous nitride. In HSE06, eleven vertical levels in amorphous oxides were 0.9 eV from measured absorption, photoemission and detrapping energies (root mean square), which misses our bar of 0.6, though an absorption also has the attraction that these leave out. The error in a change was 1.2 eV, against 2.1 for predicting none. HSE06's thermodynamic levels in two silicate glasses failed against redox potentials in melts: under 80% of pairs were in order, and changes were worse than predicting none. A melt compensates each charge and these cells don't, and the errors follow the defect's charge, by about 1 eV for each unit.", "warnings": ["Some of these results are doubtful; see the notes after them."], "definitions": "A level is the Fermi level at which two relaxed charges are equal in energy, whatever barrier lies between them. A vertical level keeps the atoms of its first charge, and has no attraction between electron and hole. Each method's edges are its own highest filled and lowest empty levels of the same cell with nothing added. They can be tail states, and they and the film's own traps can lie on the miscoordinated atoms that a fast quench leaves. U is the level at which a charge gains an electron less that at which it loses one. It is given only at sites where every carrier is on or beside the defect, and the spin on the Hf changes in both steps with no bond between anions made or broken, so its mean needn't be the difference of the mean levels. A carrier counts as spread if under about half of it lies in a sphere of 15 atoms' volume. So small a cell can't hold a shallow, hydrogen-like state. A state with no unpaired electron is spin-restricted. Each method has its own state of each charge, which is the lowest that it found, except that one with a spread carrier has to be 0.7 eV lower to count, and one with a carrier trapped elsewhere 0.5 eV. Charges that weren't tried can be lower, as the film itself can trap further carriers. A bond is any contact within 0.45 Å of the covalent radii's sum that no third atom bridges at over 80°. Formation energies have the Fermi level at the method's own valence edge, and exchange atoms with hcp Hf and Si. They leave out what the glass itself gained, where undoing the defect shows a gain. If the Hf held all the change, its formal valence would be the charge plus 4. An atom's spin or share is that in its Voronoi cell.", "charges_tried": ["+1", "0", "−1"], "site": "2 of 6", "place_angstrom": [6.59, 3.53, 9.15], "bonds_of_the_Si_that_was_there_in_r2scan": "O at 1.64, N at 1.70, N at 1.76, N at 1.78 Å", "the_host_cells_atoms_by_number_of_bonds_in_r2scan": {"N": {"3": 20}, "O": {"2": 50}, "Si": {"4": 40}}, "structure_before_relaxing_made_from_the_r2scan_host": {"lattice_angstrom": [[11.634, -0.256, 0.171], [-0.246, 10.845, -0.217], [0.17, -0.221, 11.274]], "positions_angstrom": {"N1": [8.32, 10.47, 7.7], "N2": [6.98, 2.44, 10.48], "N3": [9.08, 9.71, 2.35], "N4": [3.96, 1.21, 9.97], "N5": [8.33, 8.08, 0.65], "N6": [2.62, 1.89, 1.25], "N7": [1.81, 10.09, 5.14], "N8": [1.41, 1.36, 3.61], "N9": [5.89, -0.08, 9.21], "N10": [10.74, 10.32, 4.77], "N11": [5.42, 3.19, 5.36], "N12": [10.48, 3.26, 8.0], "N13": [1.07, 9.55, 2.85], "N14": [8.21, -0.28, 4.99], "N15": [11.22, 9.08, 0.45], "N16": [10.86, 7.43, 2.22], "N17": [5.6, 4.95, 9.58], "N18": [10.18, 1.37, 3.58], "N19": [5.34, 3.08, 8.09], "N20": [-0.11, 7.8, 4.72], "O21": [5.24, 10.31, 4.9], "O22": [11.15, 0.43, 7.83], "O23": [4.52, 2.61, 2.85], "O24": [7.87, 3.74, 8.15], "O25": [1.38, 0.36, 10.49], "O26": [5.9, 7.86, 4.61], "O27": [11.75, 2.07, 5.91], "O28": [9.12, 4.36, 5.88], "O29": [1.71, 5.86, 5.17], "O30": [5.25, 1.02, 0.85], "O31": [6.88, 5.55, 5.53], "O32": [10.81, 0.75, 0.96], "O33": [8.95, 2.41, 1.3], "O34": [11.31, 6.09, 7.1], "O35": [4.63, 5.37, 6.89], "O36": [10.32, 8.5, 7.99], "O37": [0.43, 4.8, 9.52], "O38": [9.09, 1.88, 6.39], "O39": [10.16, 10.27, 9.82], "O40": [7.41, 8.49, 9.22], "O41": [11.44, 5.17, 3.67], "O42": [3.54, 6.33, 0.11], "O43": [1.93, 2.99, 10.53], "O44": [6.6, 1.35, 3.65], "O45": [4.68, 5.6, 4.21], "O46": [3.8, 8.44, 5.98], "O47": [1.3, 2.67, 8.06], "O48": [5.39, 4.92, 1.01], "O49": [9.62, 3.59, 10.44], "O50": [6.78, 3.88, 3.09], "O51": [9.83, 5.87, 9.06], "O52": [6.67, 6.44, 2.63], "O53": [2.02, 3.88, 3.31], "O54": [6.73, 1.18, 6.71], "O55": [2.93, 9.96, 7.92], "O56": [6.09, 7.11, 11.06], "O57": [4.26, 7.54, 2.4], "O58": [2.06, 6.27, 2.49], "O59": [3.76, 0.11, 2.95], "O60": [8.78, 6.82, 6.79], "O61": [7.9, 4.72, 0.89], "O62": [6.95, 9.66, 11.48], "O63": [6.14, 9.01, 7.02], "O64": [4.24, 1.04, 7.07], "O65": [9.13, 6.36, 4.19], "O66": [6.45, 9.67, 2.68], "O67": [0.09, 3.08, 1.82], "O68": [2.95, 4.62, 8.71], "O69": [2.01, 8.18, 0.84], "O70": [1.51, 8.06, 6.86], "Si71": [2.51, 9.27, 6.49], "Si72": [5.29, 8.89, 5.67], "Si73": [1.54, 2.6, 2.43], "Si74": [11.56, 1.11, 4.63], "Si75": [6.72, -0.16, 4.16], "Si76": [0.34, 9.4, 4.43], "Si77": [10.49, 4.37, 9.31], "Si78": [3.0, 7.06, 1.46], "Si79": [7.26, 8.17, 10.78], "Si80": [9.61, -0.23, 3.99], "Si81": [10.37, 1.9, 1.97], "Si82": [0.77, 6.97, 5.93], "Si83": [4.51, 4.57, 8.3], "Si84": [0.61, 8.67, 1.5], "Si85": [8.27, 3.31, 0.14], "Si86": [5.83, 2.75, 3.75], "Si87": [5.39, 4.93, 5.53], "Si88": [6.72, 4.99, 1.93], "Si89": [8.46, 5.8, 5.57], "Si90": [2.5, 1.51, 10.84], "Si91": [2.34, -0.09, 3.72], "Si92": [1.65, 3.8, 9.18], "Si93": [5.25, 5.72, 11.05], "Si94": [8.2, 0.55, 6.51], "Si95": [1.43, 5.33, 3.64], "Si96": [11.58, -0.48, 11.16], "Si97": [4.25, 0.28, 8.54], "Si98": [11.54, 2.0, 7.51], "Si99": [5.68, 1.1, 10.53], "Si100": [7.59, 9.44, 1.58], "Si101": [9.94, 10.1, 8.23], "Si102": [10.06, 6.89, 7.78], "Si103": [6.86, 9.72, 8.29], "Si104": [9.06, 3.33, 7.1], "Si105": [5.33, 6.9, 3.45], "Si106": [5.42, 2.12, 6.72], "Si107": [4.08, 1.36, 1.93], "Si108": [10.67, 6.61, 3.7], "Si109": [9.84, 8.48, 1.32], "Hf110": [6.59, 3.53, 9.15]}}, "gap_in_hse06_ev": 5.33, "gap_in_r2scan_ev": 4.35, "levels": [{"charges": "+1/0", "above_valence_edge_in_hse06_ev": -0.21, "below_conduction_edge_in_hse06_ev": 5.53, "above_valence_edge_in_r2scan_ev": -0.37, "notes_on_hse06": ["Here it lies below the valence edge, so charge +1 is at best metastable.", "Here the spin changes on the atoms beside the Hf, and hardly on the Hf itself."]}, {"charges": "0/−1", "above_valence_edge_in_hse06_ev": 4.41, "below_conduction_edge_in_hse06_ev": 0.92, "above_valence_edge_in_r2scan_ev": 3.66, "notes_on_hse06": ["Here the spin changes on the atoms beside the Hf, and hardly on the Hf itself."]}], "vertical_levels": [{"from_charge": "+1", "to_charge": "0", "above_valence_edge_in_hse06_ev": 1.04, "below_conduction_edge_in_hse06_ev": 4.29}, {"from_charge": "0", "to_charge": "−1", "above_valence_edge_in_hse06_ev": 5.62, "below_conduction_edge_in_hse06_ev": -0.3, "notes_on_hse06": ["Here it lies within the conduction band."]}, {"from_charge": "−1", "to_charge": "0", "above_valence_edge_in_hse06_ev": 1.08, "below_conduction_edge_in_hse06_ev": 4.24}], "states_in_hse06": [{"charge": "+1", "unpaired_electrons": 1, "carriers": "on or beside the defect", "formation_energy_in_r2scan_ev": -1.01, "correction_included_in_hse06_ev": 0.6, "bonds_of_the_added_Hf": "O at 1.95, N at 2.11, N at 2.13, N at 2.19, O at 2.35, O at 2.36 Å", "atoms_with_most_spin": [{"atom": "N19", "spin": 0.77, "from_the_added_atom_angstrom": 2.2, "bonds": "Si at 1.75, Si at 1.80, Hf at 2.19 Å"}], "other_minima": [{"uncorrected_energy_over_this_in_hse06_ev": -0.22, "unpaired_electrons": 1, "carriers": "some trapped elsewhere in the film"}], "unpaired_electrons_tried_in_either_method": [1], "starts": {"HSE06": 4, "r²SCAN": 11}, "largest_force_ev_per_angstrom": 0.03, "relaxed_positions_of_atoms_that_moved_over_0.15_angstrom": {"N2": [6.95, 2.25, 10.75], "N13": [0.89, 9.45, 2.84], "N15": [11.2, 8.89, 0.36], "N17": [5.3, 5.44, 9.41], "N19": [5.26, 3.27, 8.15], "O21": [5.27, 10.45, 4.81], "O23": [4.29, 2.03, 3.21], "O24": [7.77, 3.79, 7.81], "O25": [1.5, 0.23, 10.45], "O26": [6.05, 7.98, 4.52], "O28": [9.21, 4.41, 5.74], "O29": [1.61, 5.71, 5.29], "O30": [5.17, 0.81, 0.91], "O32": [11.22, 0.53, 1.15], "O33": [9.29, 2.05, 0.99], "O34": [11.32, 6.14, 7.25], "O35": [4.49, 5.4, 6.82], "O37": [0.18, 4.62, 9.71], "O42": [3.72, 6.17, 0.51], "O44": [6.76, 1.58, 3.69], "O45": [4.65, 5.75, 4.27], "O46": [3.89, 8.5, 5.85], "O48": [6.19, 5.23, 0.28], "O49": [9.04, 3.76, 10.32], "O50": [5.92, 3.91, 2.73], "O56": [5.86, 7.58, 11.02], "O57": [4.26, 7.69, 2.53], "O58": [2.1, 6.29, 2.72], "O59": [3.57, -0.3, 2.76], "O61": [8.1, 4.19, 1.47], "O62": [7.18, 9.92, 11.38], "O64": [4.28, 1.19, 7.17], "O66": [6.48, 9.94, 2.57], "O68": [2.73, 4.67, 8.71], "O69": [1.99, 8.03, 0.89], "Si72": [5.37, 9.0, 5.56], "Si75": [6.78, 0.02, 4.1], "Si77": [10.29, 4.35, 9.32], "Si78": [3.02, 7.06, 1.67], "Si79": [7.24, 8.39, 10.74], "Si81": [10.57, 1.73, 1.95], "Si83": [4.28, 4.77, 8.28], "Si84": [0.55, 8.52, 1.48], "Si85": [8.24, 3.03, 0.31], "Si86": [5.61, 2.72, 3.76], "Si91": [2.23, -0.25, 3.66], "Si92": [1.49, 3.76, 9.25], "Si93": [5.25, 6.1, 10.93], "Si96": [11.7, -0.62, 11.16], "Si99": [5.7, 0.97, 10.63], "Si100": [7.65, 9.59, 1.53], "Si104": [9.06, 3.36, 6.93], "Si107": [3.98, 1.06, 1.96], "Hf110": [6.83, 3.96, 9.51]}}, {"charge": "0", "unpaired_electrons": 0, "lowest_of_the_charges_tried_at_fermi_levels": "below 4.41 eV", "formation_energy_in_r2scan_ev": -1.37, "bonds_of_the_added_Hf": "O at 1.95, N at 2.02, N at 2.15, N at 2.15, O at 2.43, O at 2.60 Å", "unpaired_electrons_tried_in_either_method": [0], "starts": {"HSE06": 2, "r²SCAN": 8}, "largest_force_ev_per_angstrom": 0.017, "relaxed_positions_of_atoms_that_moved_over_0.15_angstrom": {"N2": [6.95, 2.26, 10.72], "N13": [0.89, 9.46, 2.84], "N15": [11.18, 8.91, 0.37], "N17": [5.3, 5.55, 9.35], "N19": [5.25, 3.32, 8.16], "O21": [5.28, 10.45, 4.82], "O23": [4.28, 2.06, 3.2], "O24": [7.88, 3.85, 7.83], "O26": [6.04, 7.98, 4.5], "O28": [9.24, 4.41, 5.71], "O29": [1.61, 5.73, 5.26], "O30": [5.18, 0.84, 0.91], "O32": [11.17, 0.55, 1.14], "O33": [9.22, 2.08, 1.05], "O35": [4.43, 5.45, 6.78], "O37": [0.23, 4.63, 9.7], "O42": [3.69, 6.21, 0.47], "O44": [6.74, 1.59, 3.7], "O45": [4.65, 5.75, 4.25], "O46": [3.9, 8.5, 5.84], "O48": [6.08, 5.19, 0.27], "O49": [9.14, 3.72, 10.33], "O50": [5.94, 3.91, 2.74], "O52": [6.56, 6.38, 2.51], "O54": [6.77, 1.36, 6.76], "O56": [5.87, 7.59, 11.05], "O57": [4.24, 7.69, 2.52], "O58": [2.07, 6.3, 2.68], "O59": [3.58, -0.28, 2.76], "O61": [8.07, 4.25, 1.4], "O62": [7.17, 9.93, 11.39], "O66": [6.48, 9.95, 2.58], "O68": [2.75, 4.7, 8.7], "Si72": [5.37, 9.0, 5.56], "Si75": [6.77, 0.04, 4.12], "Si77": [10.33, 4.34, 9.33], "Si78": [3.01, 7.08, 1.65], "Si79": [7.24, 8.4, 10.75], "Si81": [10.54, 1.76, 1.96], "Si83": [4.31, 4.77, 8.25], "Si85": [8.23, 3.06, 0.27], "Si86": [5.6, 2.74, 3.78], "Si91": [2.24, -0.23, 3.66], "Si93": [5.22, 6.11, 10.9], "Si100": [7.65, 9.61, 1.54], "Si104": [9.12, 3.38, 6.93], "Si106": [5.43, 2.29, 6.82], "Si107": [3.99, 1.08, 1.96], "Hf110": [6.72, 3.94, 9.4]}}, {"charge": "−1", "unpaired_electrons": 1, "carriers": "on or beside the defect", "lowest_of_the_charges_tried_at_fermi_levels": "above 4.41 eV", "formation_energy_in_r2scan_ev": 2.29, "correction_included_in_hse06_ev": 0.17, "bonds_of_the_added_Hf": "N at 1.91, O at 1.99, N at 2.11, N at 2.22, O at 2.40, Si at 3.14 Å", "atoms_with_most_spin": [{"atom": "Si85", "spin": 0.51, "from_the_added_atom_angstrom": 3.1, "bonds": "O at 1.60, O at 1.61, O at 1.64, Hf at 3.14 Å"}, {"atom": "N2", "spin": 0.12, "from_the_added_atom_angstrom": 1.9, "bonds": "Si at 1.64, Hf at 1.91 Å"}], "other_minima": [{"uncorrected_energy_over_this_in_hse06_ev": 0.26, "unpaired_electrons": 1}], "unpaired_electrons_tried_in_either_method": [1], "starts": {"HSE06": 2, "r²SCAN": 9}, "largest_force_ev_per_angstrom": 0.025, "relaxed_positions_of_atoms_that_moved_over_0.15_angstrom": {"N2": [6.47, 2.05, 10.58], "N4": [3.77, 1.02, 9.91], "N6": [2.58, 1.75, 1.24], "N9": [5.7, -0.31, 9.12], "N12": [10.61, 3.29, 8.09], "N17": [5.32, 5.47, 9.41], "N19": [5.39, 3.34, 7.99], "O23": [4.58, 2.39, 2.67], "O24": [8.09, 3.72, 8.27], "O25": [1.14, 0.51, 10.54], "O27": [11.83, 1.99, 6.01], "O29": [1.64, 5.69, 5.19], "O30": [4.92, 0.41, 0.75], "O31": [6.92, 5.48, 5.39], "O32": [10.5, 0.75, 0.98], "O33": [9.2, 2.8, 1.6], "O35": [4.63, 5.55, 6.69], "O37": [0.69, 4.95, 9.35], "O38": [9.21, 1.87, 6.51], "O39": [10.03, 10.2, 9.85], "O42": [3.68, 6.24, 0.47], "O43": [2.1, 3.08, 10.52], "O44": [6.73, 1.47, 3.68], "O47": [1.35, 2.53, 8.18], "O48": [6.02, 5.1, 0.41], "O49": [10.24, 3.94, 10.76], "O50": [6.59, 3.97, 2.85], "O52": [6.47, 6.58, 2.46], "O54": [6.75, 1.33, 6.68], "O55": [2.82, 9.97, 7.77], "O56": [5.91, 7.51, 11.11], "O57": [4.11, 7.76, 2.57], "O59": [3.73, -0.03, 3.02], "O61": [8.4, 5.16, 1.33], "O62": [7.13, 9.89, 11.48], "O63": [6.24, 8.91, 6.95], "O66": [6.46, 9.83, 2.68], "O67": [0.22, 2.95, 1.82], "O68": [2.96, 4.6, 8.39], "O70": [1.57, 7.92, 6.79], "Si77": [10.74, 4.5, 9.32], "Si78": [2.96, 7.12, 1.61], "Si79": [7.24, 8.37, 10.81], "Si83": [4.53, 4.78, 8.12], "Si85": [8.83, 3.85, 0.45], "Si88": [6.87, 5.17, 1.82], "Si92": [1.8, 3.79, 9.11], "Si93": [5.24, 6.04, 10.93], "Si96": [11.4, -0.44, 11.21], "Si99": [5.44, 0.78, 10.52], "Si104": [9.18, 3.34, 7.19], "Si106": [5.42, 2.27, 6.73], "Si107": [4.03, 1.1, 1.87], "Hf110": [6.65, 3.7, 9.64]}}], "notes_on_the_results": {"warnings": ["HSE06 often shares a hole between two O in silica, as at five of our six sites of Al there, where spin resonance finds it on one."]}}